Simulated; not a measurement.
{"formula": "SrLaSbTe", "space_group": "R3m", "property": "point defect", "of": {"defect": "Te vacancy"}, "method": {"name": "HSE06 supercell at one k-point, with the atoms held where r²SCAN+rVV10 left them after a search in PBEsol, and corrected for its size", "program": "VASP 6.6.1, with our DFT code for the band gap and the permittivities, and pydefect 0.10.1 for the correction", "known_error": "Seven anion vacancies' levels were 0.5 eV from measured ones on average."}, "notes": ["Charges from +2 to 0 were calculated, in a supercell of 48 atoms whose images lie 12.4 Å apart. There, at one mean-value k-point, away from Γ, VASP relaxed six defect structures with PBEsol, and then, with r²SCAN+rVV10, the best at each charge that the defect held. A relaxation stops, often at its first step in the second functional, once it is predicted to gain under 4 meV more in the first or 8 meV in the second, and that gain is counted. One that runs out of steps may have up to 50 meV left. The size correction (after Kumagai and Oba) uses a static permittivity of 14.7 to 19.0 by axis.", "The remaining notes are on the crystal's structure and ground state.", "Without spin–orbit coupling, a narrow gap in r²SCAN+rVV10 of a compound of Sb, Te, Hg or Tl can be too wide as well as too narrow.", "With spin–orbit coupling a gap in r²SCAN+rVV10 is usually too narrow, so it needn't be nearer the real one than the gap without."], "caution": "Some of these results are doubtful; see the notes after them.", "structure": {"cell": {"a": 4.674, "c": 22.954}, "sites": [["Sr", "3a", 0, 0, 0], ["La", "3a", 0, 0, 0.4928], ["Sb", "3a", 0, 0, 0.7514], ["Te", "3a", 0, 0, 0.2448]], "relaxed_in": "r²SCAN+rVV10", "starting_structure": "a calculated one from the Alexandria database"}, "values": {"host_band_gap_eV": 0.91, "stable_charges": [2, 1, 0], "further_charges_may_be_stable": true, "transition_levels": [{"charges": "+2/+1", "above_valence_band_eV": 0.6, "below_conduction_band_eV": 0.31}, {"charges": "+1/0", "above_valence_band_eV": null, "below_conduction_band_eV": null}]}, "ground_state": {"method": "r²SCAN+rVV10", "program": "our DFT code", "energy_above_hull_meV_per_atom": 66, "magnetic_order": "none"}, "notes_on_the_results": {"notes": ["VASP then ran HSE06 on three of the defect's structures and on the perfect cell, with the atoms held. Those are the states that were stable in r²SCAN or might become so, and the hybrid hasn't tested any other charge. The valence-band top is the perfect cell's highest level, moved by r²SCAN's step from its k-point to the true top, and the gap of 0.9 eV is HSE06's by our DFT code. These values leave out spin–orbit coupling, which narrows the ground state's gap by 0.20 eV.", "As the Fermi level rises through the gap, the defect's charge goes from +2 to +1, then 0. (+2/+1) lies 0.60 eV above the valence-band top and 0.31 eV below the conduction-band bottom. (+1/0) isn't settled: at a charge of 0, a further electron may well be held like the one before it, but this method can't show by how much. It isn't known whether the defect can turn negative.", "Counting from the valence-band top, the study from r²SCAN+rVV10's energies, in the same gap, has (+2/+1) at 0.44 eV; (+1/0) not settled.", "At a charge of +2, its 3 nearest La (at first 3.34 Å away) move about 0.2 Å outwards, and its 3 nearest Sr (at first 3.38 Å away) move about 0.15 Å outwards. At a charge of +1, with one unpaired electron and 71% of the atoms' spin on three La and three Sr, its 3 nearest La (at first 3.34 Å away) move about 0.05 Å outwards, and its 3 nearest Sr (at first 3.38 Å away) move about 0.05 Å outwards.", "Much of the conduction-band bottom lies on La, whose 4f levels r²SCAN+rVV10 misplaces, so the defect's levels are less sure than usual.", "These further numbers aren't settled. By HSE06's own states, at +2, +1 and 0, (+1/0) lies 0.35 eV inside the conduction band. The energy of so spread an electron depends on the cell. At its one k-point, the perfect crystal's lowest empty level lies 0.51 eV above the conduction-band bottom, and the electron gains up to 0.08 eV by exchange with itself."]}, "run_times": {"this_property": ["Our DFT code, r²SCAN single point, 2 runs (4 atoms): 5 s (64 k-points) and 9 s (256 k-points) on 4 vCPUs (AMD EPYC).", "Our DFT code, r²SCAN single point with band energies, 3 runs (4 atoms): from 6 s (108 k-points, bands at 4 k-points) to 13 s (196 k-points, bands at 98 k-points) on 4 vCPUs (AMD EPYC), summing to 27 s.", "Our DFT code, HSE06 single point (4 atoms, 108 k-points): 15 s on 16 vCPUs (AMD EPYC).", "Our DFT code, r²SCAN DFPT Γ-point phonons, permittivity and Born charges with their ground state (4 atoms, 196 k-points, further k-points of its own for the field's response): 38 s on 16 vCPUs (AMD EPYC).", "pydefect, finite-size charge corrections, 7 runs: 2 to 3 s each on 4 vCPUs (AMD EPYC), summing to 16 s.", "Its runs, timed or not, include those on the perfect crystal, and the semilocal search for the defect's structures."]}}